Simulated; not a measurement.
{"formula": "Ti3Ni2In3", "space_group": "P-62m", "property": "optical response and colour of a metal", "method": {"name": "r²SCAN", "program": "dft", "known_error": "In our tests on 21 metals, its reflectance near 633 nm missed the measured one by 4 percentage points in the median, but by 19 to 28 in copper, TiN and AuAl₂, and in an earlier test by 38 in VN."}, "notes": ["The spectrum is that of independent particles, without local fields or spin–orbit coupling. The free electrons' damping isn't calculated, but taken as 0.1 eV. The transitions between bands are smeared by 0.1 eV, and their lifetimes, which would smooth peaks and dips, are left out.", "A reflectance is a flat surface's at normal incidence, and the colour is that of its mirror reflection in daylight. They and ε are means over polarisations. The film is free-standing and has that mean ε, and the sunlight is AM1.5G. The sphere is far smaller than the wavelength, and a value for a range is a mean over photon energy. The dip is the lowest clear local minimum from 390 to 750 nm, and its place is only rough.", "These are the figures of the magnetic order that is given, and can change much with that order. The plasma energy and colour can be far off if the moments are false.", "The lowest plasmon is taken as the first energy at which ε₁ rises through zero with an ε₂ under 2, or under 5 if that zero is sharp. The strongest peak of energy loss can lie far higher. Over 8 eV ε₁ often grazes zero, so the plasmon can be many eV wide, and another zero could have counted. Its energy hasn't been tested against measurement."], "caution": "The crystal's structure or ground state is in some doubt; see the notes after the results.", "values": {"unscreened_plasma_energy_of_free_electrons_eV": 2.97, "least_unscreened_plasma_energy_over_polarisations_eV": 1.92, "polarisation_of_plasmon_and_onset": "along c", "lowest_plasmon_eV": 14.08, "interband_onset_eV": null, "reflectance_percent": {"450 nm": 47, "550 nm": 53, "633 nm": 55, "650 nm": 57}, "permittivity_at_633_nm": {"ε1": -1.1, "ε2": 21}, "dip_in_reflectance": {"wavelength_nm": 420, "reflectance_percent": 45}, "interband_ε2": {"0.5 eV": 36, "0.75 eV": 37, "1 eV": 41, "1.25 eV": 41, "1.5 eV": 33, "2 eV": 20, "3 eV": 15, "5 eV": 10}, "plasmonic_quality_−ε1/ε2_at_633_nm": 0.05, "colour_CIELAB": {"L*": 78, "a*": -1, "b*": 5, "C*": 5}, "sunlight_absorbed_by_an_opaque_piece_percent": 43, "daylight_through_a_10_nm_film_percent": 23, "width_of_hyperbolic_range_eV": 0.0, "absorption_of_a_small_sphere_in_water_um2_per_um3": {"400 to 700 nm": 14, "700 to 1350 nm": 4.1}, "mean_interband_ε2_from_800_to_2500_nm": 38}, "structure": {"cell": {"a": 7.125, "c": 3.041}, "sites": [["Ti", "3f", 0.4165, 0, 0], ["Ni", "2d", "1/3", "2/3", 0.5], ["In", "3g", 0.7584, 0, 0.5]], "relaxed_in": "r²SCAN", "starting_structure": "a calculated one from the Alexandria database"}, "ground_state": {"method": "r²SCAN", "program": "dft", "energy_above_hull_meV_per_atom": 47, "magnetic_order": "ferromagnetic", "kind_of_order_is_decided_in_this_method": false}, "notes_on_the_results": {"notes": ["The free electrons' plasma energy is 2.97 eV (1.9 across c and 4.4 along c). The plasmon is given for light polarised along c, where the crystal conducts best. That polarisation's ε₁ first rises through zero at 0.69 eV, but with an ε₂ of 37 that is too damped to count as a plasmon. The lowest zero that is sharp, or has little loss, is the plasmon at 14.08 eV.", "Up to 8 eV, the mean ε₂ of the transitions between bands has local peaks of 41 at 1.1 eV and 9.0 at 5.8 eV. For light polarised along c, the ε₂ of the transitions between bands is already over 1 at 0.3 eV, the lowest energy that is looked at, so no onset is given. A clear window, in which it stays under 1 just above the plasmon, is looked for only where the plasmon lies under 5 eV.", "At 633 nm, by axis, ε is −1.7 + 24i across c and 0.15 + 15i along c. Depending on the polarisation, it reflects 58% across c and 49% along c, a contrast of 9 points.", "The absorption of a small sphere of it in water has no strong, clear peak between 0.5 and 5 eV, but rises to 51 μm² per μm³ by 5 eV. The sphere's plasmon needs ε₁ near −3.5 and a small ε₂.", "From 1.96 eV to 2.80 eV, ε₁ is negative for one polarisation and positive for another, and that is the widest of several such stretches. But to count as hyperbolic it has to be larger in size than ε₂ in both, and no such range is 0.05 eV wide. Within that stretch it comes nearest at 2.56 eV, where ε is −3.0 + 16i across c and 4.0 + 17i along c.", "The remaining notes are on the crystal's structure and ground state.", "The magnetic order is undecided, since the lowest states are too close to rank with confidence. DFT often gives a metal weak moments that the real one lacks, so this one's may not be real."]}, "run_times": {"this_property": ["r²SCAN single point with independent-particle optics (8 atoms, 784 k-points, 123 bands, k·p interpolation between the k-points, spin-polarised): 5.3 min on 4 vCPUs (AMD EPYC)."]}}